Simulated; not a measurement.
{"formula": "Rb4KAt5", "space_group": "Immm", "property": "electric field gradients and quadrupole couplings", "method": {"name": "r²SCAN+rVV10", "program": "dft", "known_error": "In our tests on 74 crystals, 83 quadrupole couplings of various elements lay typically 10% from the measured ones, and within 25% four times in five, though small ones can be far off."}, "notes": ["The gradients are for atoms at rest. Vzz is the tensor's principal value of largest size. A coupling is the size of eQVzz/h, for the isotope's tabulated quadrupole moment Q (Stone, IAEA, INDC(NDS)-0833, 2021). A site's number counts its element's sites in the structure's order.", "Spin–orbit coupling is left out, which can move the gradients at and beside At. In our tests it moved some heavy elements' by next to nothing, and Bi's in Bi₂Se₃ by over half.", "We haven't compared a gradient at At1, At2 and At3 with measurement, so the known error doesn't cover it.", "The remaining notes are on the crystal's structure and ground state.", "Nearly all the compounds of At from which the hull is built are copies of like elements' compounds, so a missing competing phase is likelier than usual.", "Spin–orbit coupling, left out unless a result names it, is strong in At. In our r²SCAN tests it raised four astatides' formation energies by 0.2 eV per At atom, lowered KAtF₄'s by as much, and narrowed the astatides' gaps by up to 0.9 eV.", "The gap in r²SCAN+rVV10 is typically 20 to 30% too narrow, by our tests.", "With spin–orbit coupling a gap in r²SCAN+rVV10 is usually too narrow, so it needn't be nearer the real one than the gap without."], "caution": "Some of these results are doubtful; see the notes after them.", "values": {"sites": {"Rb1": {"Vzz_1e21_V_per_m2": -0.25, "asymmetry": 0.98, "isotope": "87Rb", "quadrupole_coupling_size_MHz": 0.806, "highest_NQR_line_MHz": 0.463}, "Rb2": {"Vzz_1e21_V_per_m2": -0.102, "asymmetry": 0.5, "isotope": "87Rb", "quadrupole_coupling_size_MHz": 0.33, "highest_NQR_line_MHz": 0.172}, "K": {"Vzz_1e21_V_per_m2": 0.29, "asymmetry": 0.93, "Vzz_axis": "along b (towards a neighbouring At)", "isotope": "39K", "quadrupole_coupling_size_MHz": 0.421, "highest_NQR_line_MHz": 0.239}, "At1": {"Vzz_1e21_V_per_m2": 5.78, "asymmetry": 0.42}, "At2": {"Vzz_1e21_V_per_m2": -2.74, "asymmetry": 0.88}, "At3": {"Vzz_1e21_V_per_m2": 0.73, "asymmetry": 0.39}}}, "structure": {"cell": {"a": 5.235, "b": 7.421, "c": 26.231}, "sites": [["Rb", "4i", 0, 0, 0.1974], ["Rb", "4i", 0, 0, 0.4001], ["K", "2a", 0, 0, 0], ["At", "2d", 0.5, 0, 0.5], ["At", "4j", 0.5, 0, 0.0954], ["At", "4j", 0.5, 0, 0.2988]], "relaxed_in": "r²SCAN+rVV10", "starting_structure": "a guess, made by putting other elements into another crystal's structure, with its cell estimated from like compounds, by learned potentials and a fit to DFT's volumes"}, "ground_state": {"method": "r²SCAN+rVV10", "program": "dft", "energy_above_hull_meV_per_atom": 2, "magnetic_order": "none"}, "notes_on_the_results": {"notes": ["Where the asymmetry is near 1, Vzz's sign and axis say little."]}, "run_times": {"this_property": ["r²SCAN+rVV10 single point with electric field gradients (10 atoms, 80 k-points): 39 s on 4 vCPUs (Intel Xeon)."]}}